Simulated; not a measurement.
{"material": "amorphous Fe₇₃Si₁₇Nb₁₀", "nominal_atomic_percent": {"Fe": 73.0, "Nb": 10.0, "Si": 17.0}, "how_its_cells_were_made": "The learned potential PET-OMat-S 1.0 cooled 4 melts of about 100 atoms (starting temperature 1800 to 1900 K) at 19 to 62 K/ps, with its pressure corrected to DFT's, to 45% of their starting temperature, and then to 300 K in a few ps. VASP, in r²SCAN at one k-point, with collinear spin from a ferromagnetic start, then relaxed each glass's atoms and volume at 0 K. So fast a quench leaves more disorder than a real glass has, and the composition may really crystallise or unmix.", "cell": "Number 3 of 4. One cell's values scatter about the glass's.", "atoms_in_the_cell": {"Fe": 73, "Nb": 10, "Si": 17}, "structure": {"method": "A learned potential's quench, relaxed in r²SCAN by VASP.", "cubic_cell_side_angstrom": 10.769, "positions_angstrom": {"Fe": [[4.27, 2.15, 0.51], [9.39, 8.29, 6.45], [4.33, 7.62, 0.56], [6.94, 9.15, 6.59], [1.6, 8.76, 3.05], [6.26, 9.47, 1.25], [1.18, 2.33, 3.33], [4.41, 4.36, 4.23], [4.43, 9.09, 7.16], [5.08, 10.33, 5.23], [2.08, 5.09, 5.98], [2.64, 5.81, 10.57], [3.69, 0.15, 8.99], [0.65, 9.37, 5.31], [2.02, 4.65, 3.51], [7.63, 5.69, 9.44], [6.64, 3.66, 5.48], [6.76, 1.13, 1.31], [0.87, 6.77, 4.43], [3.46, 2.55, 2.78], [9.83, 8.7, 3.68], [2.45, 0.27, 1.97], [10.51, 4.51, 2.67], [7.12, 2.23, 8.1], [6.69, 3.13, 10.51], [9.03, 10.63, 5.18], [2.67, 2.9, 5.11], [0.1, 3.73, 7.82], [0.0, 3.96, 5.03], [8.92, 2.83, 1.44], [0.03, 2.48, 10.13], [3.65, 4.87, 1.77], [10.27, 0.16, 9.99], [1.82, 6.51, 1.9], [0.93, 7.86, 7.42], [3.57, 6.55, 4.07], [4.54, 3.38, 6.61], [9.96, 8.73, 9.04], [0.31, 0.04, 3.39], [9.79, 6.33, 8.53], [8.37, 3.99, 3.88], [1.73, 3.38, 1.22], [6.23, 4.46, 8.03], [3.21, 7.03, 6.66], [9.14, 7.26, 10.72], [8.62, 4.21, 7.3], [8.13, 10.48, 8.24], [5.77, 9.19, 9.34], [4.96, 0.62, 2.64], [5.63, 6.98, 8.15], [10.7, 9.18, 1.0], [7.37, 1.67, 3.67], [2.3, 8.83, 0.72], [6.63, 5.84, 4.13], [8.85, 2.42, 5.84], [6.69, 7.43, 0.05], [6.93, 1.03, 5.92], [6.92, 10.06, 3.74], [2.46, 3.46, 9.78], [2.25, 9.97, 7.04], [1.35, 1.27, 8.35], [3.62, 1.17, 6.79], [8.07, 8.06, 2.11], [1.42, 9.67, 9.33], [8.13, 9.6, 10.56], [9.57, 1.69, 8.02], [1.5, 5.62, 8.37], [8.82, 3.69, 9.64], [2.09, 0.98, 10.56], [3.83, 5.14, 8.22], [6.02, 0.73, 9.92], [5.38, 7.8, 5.24], [9.18, 6.27, 4.15]], "Nb": [[5.99, 3.46, 2.39], [5.23, 5.1, 10.5], [10.71, 4.99, 10.75], [7.99, 5.34, 1.46], [3.27, 7.86, 9.06], [0.61, 1.4, 5.85], [4.31, 8.86, 2.82], [7.62, 6.31, 6.54], [2.81, 0.34, 4.39], [8.83, 10.74, 2.1]], "Si": [[2.36, 3.21, 7.44], [5.01, 1.99, 4.67], [10.44, 5.88, 6.38], [2.99, 8.64, 5.11], [7.69, 8.06, 4.58], [8.3, 1.37, 10.2], [7.81, 7.99, 8.63], [10.57, 10.26, 7.45], [0.81, 7.39, 10.1], [4.23, 10.3, 0.44], [10.24, 6.88, 2.09], [9.71, 2.0, 3.71], [4.74, 2.7, 8.94], [5.07, 5.61, 6.14], [5.57, 6.32, 2.12], [5.72, 0.2, 7.69], [0.28, 1.25, 1.36]]}}, "density": {"method": "The volume that VASP's r²SCAN gave after the learned potential's quench.", "known_error": "Against 31 measured amorphous metals it was 3% high on average, and its root-mean-square error in a change was 9%.", "g_per_cm3": 7.29}}